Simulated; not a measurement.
{"fragment": "O3", "formula": "O3", "covered_by": "tmm*, 3 in the cell, or 2.9 a nm²", "abbreviations": {"tmm": "trimethylenemethane, C4H6"}, "face": "Ru(0001)", "about": "Part of a network of reactions for the thermal atomic layer deposition of Ru on itself. The slab was cut from the crystal at rev-vdW-DF2's lattice (a = 2.711, c = 4.276 Å), and is 6.4 Å thick, with its lowest 50% of atoms held. In rev-vdW-DF2's tests of this slab with Cl, CO and an adatom, a finer k-mesh than the energies' moved an energy of adsorption by up to 0.01 eV (0.5%), a wider cell (where the site was the same) by 0.01 eV (0.6%), and more held layers by 0.07 eV (3.3%), where the percentages are of those energies' mean size.", "method": "Plane-wave PAW DFT in our DFT code. rev-vdW-DF2 made the structures and vibrations, from starts that learned potentials proposed, and r²SCAN+rVV10, optB88-vdW and RPBE are single points on those structures. optB88-vdW is close kin to rev-vdW-DF2, so their agreement shows little. RPBE has no dispersion, so it binds large fragments too weakly, to the slab and to each other. A star marks what is adsorbed. Energies are electronic, with no zero-point energy unless they say so. PET-MAD ran with D3 dispersion. The slab is Ru64, with its lowest 32 atoms held, in a cell of 1.02 nm² by 25 Å, with a dipole correction. Its k-mesh is 2×2 shifted for structures and 3×3 shifted for energies, which are extrapolated from a Gaussian smearing of 0.2 eV. Each energy had a search for lower electronic states. rev-vdW-DF2's also tested for a magnet, and the other methods have spin only where it found one. In a bond or a structure the slab's atoms are marked (s) and the layer's (l), and z is from the slab's highest atom under the layer alone. Atoms count as bonded within 1.22 times the sum of their covalent radii plus 0.1 Å, and hollows of different stacking aren't told apart. Wavenumbers are with the slab held still, so by the reduced mass the stretch of a bond to one of its atoms is too low, by up to about half where that atom is much the lighter. The layer is held still too, so the stretch of a heavy atom's bond to one of its light atoms can be several times too low. The layer's copies are spectators, and whatever the equation names is added to them. Every structure has that same count, which stay whole on the slab but are arranged anew, and its energy is taken against the layer alone, as its own search arranged it, which needn't be the lowest way. What is added can squeeze the spectators into the rest of a small cell, which can cost more than on a wide face at this coverage. Only a metal atom that is added, bare or in a complex, may bond to spectators, and not if one of its ligands is their like. Any other bond to one counts as another species, and so as another step. Whether such a layer would form, or last at a process's temperature, isn't tested here.", "the_layer_alone_in_rev-vdW-DF2": {"copies_by_their_bonds": {"C to 1 Ru (×3)": 2, "C to 1 Ru (×4)": 1}}, "known_errors": ["Against 9 binding energies of H, O and small molecules on Ru, Rh and Ir, derived from measurements, the mean absolute error was 0.33 eV (29% of the mean size) in rev-vdW-DF2, 0.49 (43%) in r²SCAN+rVV10, 0.33 (29%) in optB88-vdW and 0.29 (25%) in RPBE. In rev-vdW-DF2, all of them were too strong. RPBE's error is mostly that of NH₃ and two alkanes, which it binds too weakly or not at all. In rev-vdW-DF2, 7 differences between them of over 0.2 eV (0.61 on average) were 25% off, and 100% had the right sign. So rev-vdW-DF2 missed our pass mark (0.2 eV and 25%, with differences under 50% off and 85% right in sign). Trends between faces are barely tested. No measured case had a halogen, a precursor or a large ligand, or was on Mo or a compound.", "That check is of clean faces. Among spectators only two values were checked, water's binding among O on Ru and CO's barrier to burning among O on Rh (with 0.44 of a layer, against the measured 0.5), and the mean absolute error was 0.18 eV (20% of the mean size) in rev-vdW-DF2, 0.33 (37%) in r²SCAN+rVV10, 0.18 (21%) in optB88-vdW and 0.27 (30%) in RPBE. These are too few for a pass.", "A lower arrangement may exist. A fragment that is no step's reactant has seldom had such a start.", "Of 161 random states and tops on covered faces, a search twice as long from another seed found one lower by over 0.1 eV for 29 (18%), by 1.12 eV at most, and only a higher one for 25. It found one for 1 of the 2 that had none.", "In 14 random cases with no spin in the narrower cells, VASP's r²SCAN+rVV10 gave the saddles' heights over their two ends within 0.008 eV of this program's on average (1.0% of their mean size), and 0.04 eV at worst."], "search": "The learned potential PET-MAD relaxed 56 starts, and then 32 changes to the lowest. The starts brought the free molecule down onto the layer or into a hole in it, so a lower form may lie behind a barrier. Some were set aside, as it broke up (35 starts). Another learned potential relaxed the lowest again. DFT relaxed 5 of the proposed structures.", "reaction": "O3(g) → O3*", "its_energy_eV": {"covered": {"rev-vdW-DF2": -0.92, "r²SCAN+rVV10": -1.09, "optB88-vdW": -0.94, "RPBE": -0.36, "range": "0.73 eV, 88% of their mean size (0.17 eV without RPBE)", "signs": "agree"}}, "entrance": "PET-MAD pressed the molecule through the layer onto the slab and lifted it off in several ways, and DFT relaxed only the highest point of the lowest one or two, with the height of its centre held and springs that keep its bonds from stretching far, which can raise it. A point whose layer then moved by over 0.8 Å is passed over, so the easiest way in may be lower. It lay 5.0 Å from the slab, and at -0.65 eV against the free molecule in rev-vdW-DF2. So no clear barrier over the gas was seen, but the potential may hide one further in. The layer moved by up to 0.4 Å in that relaxation, so a point further in may lie higher.", "in_rev-vdW-DF2": {"bonded": "it lies clear of the slab", "bonds_to_the_slab_Å": "none, and the nearest contact is 3.79 Å", "own_bonds_Å": {"O1–O2": 1.32, "O2–O3": 1.33}, "bader_charge_e": -0.55, "bader_charges_e": {"O1": -0.32, "O2": 0.12, "O3": -0.35}, "work_function_eV": {"the_layer_alone": 4.04, "with_it": 5.1}, "moment_of_the_cell_μB": 0.58, "wavenumbers_cm-1": "41 63 67 86 120 181 638 886 1016", "to_the_nearest_spectators_Å": ["O3–H(l) 2.18", "O3–H(l) 2.21", "O1–H(l) 2.25"], "structure_Å": "O1 0.00 0.00 4.17; O2 -0.55 1.10 4.65; O3 -1.02 1.94 3.73; H(l) -2.87 2.17 2.60; H(l) -0.32 3.67 2.57; H(l) 0.85 -0.79 2.24"}, "notes": ["On the clean face it relaxed to O2* + O*."], "doubts": ["Some of these results are doubtful; see the notes after them."], "notes_on_the_results": {"doubts": ["O3* had the program's warning on its electronic state: unconfirmed state.", "O3* has no bond to the surface, but a Bader charge of -0.55 e in rev-vdW-DF2. The energy of such a transfer of charge depends on the cell's area, and these functionals tend to overstate it.", "In rev-vdW-DF2 4 of 5 starts of O3* didn't stay as they were. The lowest of those became O2* + O*, 4.89 eV below the given state, which may be short-lived.", "On PET-MAD 35 of 56 starts of O3* broke up, so it may split where it reaches the slab, as most of those starts put it in a ready hole in the layer. Its state is only the lowest that stayed whole."]}, "run_times": ["a search for a fragment's layers with the learned potential PET-MAD (124 atoms): 1,843 s on 16 vCPUs (AMD EPYC).", "anneals by molecular dynamics, and relaxations with a learned potential, and not DFT (94 atoms): 102 s on one shared H100.", "relaxations with a learned potential, and not DFT, 2 runs (94 to 97 atoms): 1 to 2 s each on one shared H100.", "rev-vdW-DF2 relaxation of a slab in our DFT code, 14 runs (94 to 97 atoms): 94 to 775 s each on 16 vCPUs (AMD EPYC, Intel Xeon).", "rev-vdW-DF2 single point on a slab in our DFT code, with a search for lower electronic states, 6 runs (94 to 97 atoms): 31 to 1,398 s each on 16 vCPUs (AMD EPYC, Intel Xeon).", "a search for a fragment's poses with the learned potential PET-MAD (67 atoms): 125 s on 16 vCPUs (AMD EPYC).", "a search for a fragment's poses among spectators with the learned potential PET-MAD (97 atoms): 786 s on 16 vCPUs (AMD EPYC).", "r²SCAN+rVV10 single point on a slab in our DFT code, with a search for lower electronic states, 4 runs (94 to 97 atoms): 135 to 1,738 s each on 16 vCPUs (AMD EPYC, Intel Xeon).", "optB88-vdW single point on a slab in our DFT code, with a search for lower electronic states, 4 runs (94 to 97 atoms): 66 to 528 s each on 16 vCPUs (AMD EPYC, Intel Xeon).", "RPBE single point on a slab in our DFT code, with a search for lower electronic states, 4 runs (94 to 97 atoms): 39 to 301 s each on 16 vCPUs (AMD EPYC, Intel Xeon).", "rev-vdW-DF2 relaxation with a molecule's height held in our DFT code, with the learned potential PET-MAD choosing the steps, 2 runs (97 atoms): 143 to 204 s each on 16 vCPUs (AMD EPYC, Intel Xeon).", "rev-vdW-DF2 force constants of an adsorbate by finite differences in our DFT code (97 atoms): 409 s on 16 vCPUs (Intel Xeon)."]}